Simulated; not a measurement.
{"formula": "Mg5Ag4In4", "space_group": "I4/m", "property": "relaxed structure and formation energy", "method": {"name": "r²SCAN", "program": "dft", "known_error": "On alloys and other crystals with few anions or none in our tests, it missed measured formation enthalpies by 0.05 eV per atom and volumes by 1.5% on average. Its competing phases and elements may have used any of our builds. Put on one zero, their energies agreed within 0.13 meV per atom in nine of ten, but about one magnetic run in fifty ended in another state."}, "notes": ["A learned potential took the relaxation's first steps, and DFT finished it. No distortion of lower symmetry was looked for, except any that an order of spins or orbitals brings, so the crystal may be unstable against one.", "The hull is built from a list of measured and predicted phases of these elements, in the same method. Most of those were relaxed by a learned potential and then loosely by DFT, which in a few left the potential's cell as it was.", "In our tests the cohesive energies of 22 transition metals missed by 0.4 eV per atom on average, and a compound carries its elements' errors in proportion.", "The states at the Fermi level are averaged over about 0.1 eV.", "A label such as Mg1 counts that element's sites, in the structure's order.", "The formation energy is relative to hcp Mg, fcc Ag and tetragonal In.", "Our list of phases has no other structure of this formula, so none was compared."], "structure": {"cell": {"a": 10.926, "c": 4.645}, "sites": [["Mg", "2a", 0, 0, 0], ["Mg", "8h", 0.313, 0.4141, 0], ["Ag", "8h", 0.0992, 0.2318, 0], ["In", "8h", 0.124, 0.6316, 0]], "relaxed_in": "r²SCAN", "before_relaxation": {"source": "a calculated one from the Alexandria database", "space_group": "I4/m", "cell": {"a": 11.048, "c": 4.628}, "sites": [["Mg", "2a", 0, 0, 0], ["Mg", "8h", 0.3138, 0.4132, 0], ["Ag", "8h", 0.1027, 0.2283, 0], ["In", "8h", 0.1171, 0.6245, 0]]}}, "values": {"formation_energy_eV_per_atom": -0.08, "energy_above_hull_meV_per_atom": 83, "cohesive_energy_eV_per_atom": 2.36, "band_gap_eV": 0.0, "states_at_fermi_level_per_eV_per_atom": 0.32, "unenhanced_sommerfeld_coefficient_mJ_per_K2_per_mol_of_atoms": 0.76, "density_g_per_cm3": 6.06, "volume_Å3_per_atom": 21.33, "magnetic_order": "none", "dimensions_of_bonding": 3, "is_polar": false, "nearest_neighbours_Å": {"Mg–Ag": 2.75, "Ag–In": 2.83}, "neighbours": {"Mg1": "4 Ag at 2.75 Å and 8 Mg at 3.23 Å [cuboctahedron]", "Mg2": "5 Ag (2 at 2.98, 1 at 3.07 and 2 at 3.12 Å), 4 In (2 at 3.08, 1 at 3.15 and 1 at 3.23 Å) and 4 Mg (2 at 3.18 and 2 at 3.23 Å)", "Ag": "6 Mg at 2.75 to 3.12 Å and 4 In (2 at 2.83, 1 at 2.86 and 1 at 3.17 Å)", "In": "4 Ag (2 at 2.83, 1 at 2.86 and 1 at 3.17 Å), 4 Mg (2 at 3.08, 1 at 3.15 and 1 at 3.23 Å) and 4 In at 3.63 Å"}, "shortest_distances_of_other_pairs_Å": {"Ag–Ag": 3.9}, "lowest_mixture_of_other_formulas": [{"formula": "MgAgIn", "space_group": "P-62m", "share_of_atoms": 0.577, "formation_energy_eV_per_atom": -0.159, "structure_is_from": "Alexandria"}, {"formula": "Mg5Ag6In", "space_group": "Immm", "share_of_atoms": 0.231, "formation_energy_eV_per_atom": -0.198, "structure_is_from": "Alexandria"}, {"formula": "MgIn", "space_group": "P4/mmm", "share_of_atoms": 0.192, "formation_energy_eV_per_atom": -0.136, "structure_is_from": "the Materials Project"}], "energy_above_that_mixture_meV_per_atom": 83}, "notes_on_the_results": {"notes": ["No lower state came from starting with parallel spins."]}, "run_times": {"relaxation_and_ground_state": ["The learned potential PET-MAD, first guess at the structure, which DFT may not use (13 atoms): 15 s on 4 vCPUs (AMD EPYC).", "r²SCAN single point, 2 runs (13 atoms): 8 s (160 k-points, light settings) and 11 s (45 k-points, spin-polarised) on 4 vCPUs (AMD EPYC).", "r²SCAN single point, 3 runs (13 atoms): from 6 s (375 k-points) to 19 s (160 k-points, spin-polarised, light settings) on 16 vCPUs, summing to 32 s.", "r²SCAN relaxation, 2 runs (13 atoms): 10 s (160 k-points, 6 steps) and 21 s (375 k-points, 4 steps) on 16 vCPUs.", "r²SCAN single point with band energies (13 atoms, 160 k-points, bands at 166 k-points): 19 s on 16 vCPUs (AMD EPYC).", "Together these used 24 vCPU-minutes."]}}